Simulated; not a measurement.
{"formula": "Y2CoIrSi4", "space_group": "Amm2", "property": "orbital make-up of the electronic states", "method": {"name": "r²SCAN, with Löwdin's projections of the states", "program": "our DFT code", "known_error": "In our tests on 61 crystals, our DFT code and VASP agreed within 0.05 eV on a centre and 1 point on a share nine times in ten, but another choice of orbitals often changes a share by 10 to 60% of itself, and typically moves a centre by 0.1 eV, or by 0.3 for an early metal's d and 0.7 for a metal's p."}, "notes": ["Our DFT code projects the states on free atoms' orbitals, made orthogonal by Löwdin's method, and our own script averages over energy, so counts and shares are approximate.", "A shell's centre is the mean energy of the middle 80% of its filled states, over all its element's atoms, and its marks are the means around their 10% and 90% points. Its count includes its share of the bonds, so a formally empty shell has one too.", "Energies are from the Fermi level, and states are counted down to −12 eV, or −17 for Y 4d and Si 3p. A shell may have gaps between its marks, so its centre is a mean and needn't be a level. Weight in a distant band can pull a mark far out, and the centre too.", "Densities of states are of both spins, and are converged to about 5%, except beside narrow peaks and in dips. Those at the Fermi level are averaged over about 0.1 eV, so beside a steep edge they take in its tail.", "The rest of the states lies in shells that aren't named, such as most elements' outer s, or in no orbital, as between the atoms. Most metals' empty p shells aren't projected on, so their neighbours' counts and shares take in part of that weight.", "The d shell of Y is wide enough to take in part of the neighbours' states, so its weight in the filled states and at the Fermi level can be too high.", "These states are calculated without spin–orbit coupling, which would split Ir 5d.", "The remaining notes are on the crystal's structure and ground state.", "r²SCAN puts the magnetic metals Cr, Fe and Co too low in energy beside many of their compounds, so one that has been made can seem unstable, most of all where that element is among its competing phases."], "values": {"filled_shells": {"Y 4d": {"electrons_per_atom": 2.2, "centre_eV": -2.86, "lower_mark_eV": -8.2, "upper_mark_eV": -0.4}, "Co 3d": {"electrons_per_atom": 8.1, "centre_eV": -1.8, "lower_mark_eV": -3.7, "upper_mark_eV": -0.6}, "Ir 5d": {"electrons_per_atom": 8.2, "centre_eV": -3.51, "lower_mark_eV": -6.0, "upper_mark_eV": -1.4}, "Si 3p": {"electrons_per_atom": 2.9, "centre_eV": -3.79, "lower_mark_eV": -7.6, "upper_mark_eV": -1.0}}, "states_at_the_fermi_level_per_eV_per_atom": 0.41, "mean_states_per_eV_per_atom_in_ranges_from_the_fermi_level": {"−1.5 to 0 eV": 0.61, "−0.3 to 0 eV": 0.46, "0 to 0.3 eV": 0.42, "0 to 1.5 eV": 0.32}, "shares_at_the_fermi_level_percent": {"Y 4d": 31, "Si 3p": 27, "Co 3d": 19, "Ir 5d": 10, "the rest": 13}, "states_at_the_fermi_level_per_eV_per_atom_of_its_element": {"Y 4d": 0.5, "Co 3d": 0.63, "Ir 5d": 0.32, "Si 3p": 0.22}}, "structure": {"cell": {"a": 4.034, "b": 4.074, "c": 16.513}, "sites": [["Y", "2a", 0, 0, 0], ["Y", "2b", 0.5, 0, 0.212], ["Co", "2a", 0, 0, 0.7822], ["Ir", "2b", 0.5, 0, 0.4269], ["Si", "2a", 0, 0, 0.3473], ["Si", "2a", 0, 0, 0.6491], ["Si", "2b", 0.5, 0, 0.5683], ["Si", "2b", 0.5, 0, 0.8475]], "relaxed_in": "r²SCAN", "starting_structure": "a calculated one from the Open Quantum Materials Database"}, "ground_state": {"method": "r²SCAN", "program": "our DFT code", "energy_above_hull_meV_per_atom": 22, "magnetic_order": "none"}, "notes_on_the_results": {"notes": ["Within 1.5 eV of the Fermi level the density of states, per eV and atom and averaged over about 0.1 eV, is highest (0.89) at the lower end of that range. Within 1.5 eV of the Fermi level it is lowest (0.22) at +1.40 eV."]}, "run_times": {"this_property": ["Our DFT code, r²SCAN single point with density of states (8 atoms, 9×9×9 k-mesh, 4,624-point k-mesh for the density of states): 49 s on 16 vCPUs (AMD EPYC)."]}}